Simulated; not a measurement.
{"formula": "La2Au3GaGe4", "space_group": "P-4m2", "property": "plasma frequency and Fermi velocity", "method": {"name": "r²SCAN", "program": "The DFT code and BoltzTraP2 26.3.1", "known_error": "In our tests on 28 metals, its plasma frequencies missed the measured ones by 13% in the median and were mostly too high, most of all in the magnets Fe and FeSn, at 1.7 and 2.6 times the measured."}, "notes": ["BoltzTraP2 interpolated the bands from 4356 irreducible k-points. The sums over the Fermi surface are at 300 K, without spin–orbit coupling. The plasma frequency is Drude's, unscreened. All electrons are taken to have one mean free path λ, which isn't calculated. Correlations that make electrons heavier are left out."], "values": {"plasma_frequency_eV": 3.13, "rms_fermi_velocity_1e5_m_per_s": 5.8, "resistivity_times_mean_free_path_1e-16_ohm_m2": 32.3, "lowest_plasma_frequency_eV": 2.38, "highest_plasma_frequency_eV": 3.45, "resistivity_times_mean_free_path_along_best_axis_1e-16_ohm_m2": 27.4, "resistivity_times_mean_free_path_along_worst_axis_1e-16_ohm_m2": 50.2}, "structure": {"cell": {"a": 4.538, "c": 10.223}, "sites": [["La", "2g", 0, 0.5, 0.2526], ["Au", "1a", 0, 0, 0], ["Au", "2g", 0, 0.5, 0.6256], ["Ga", "1b", 0.5, 0.5, 0], ["Ge", "1c", 0.5, 0.5, 0.5], ["Ge", "1d", 0, 0, 0.5], ["Ge", "2g", 0, 0.5, 0.8703]], "relaxed_in": "r²SCAN", "starting_structure": "a calculated one from the Alexandria database"}, "ground_state": {"method": "r²SCAN", "program": "dft", "energy_above_hull_meV_per_atom": 50, "magnetic_order": "none"}, "notes_on_the_results": {"notes": ["The plasma frequency is 3.45 eV in the ab plane and 2.38 along c, with a root mean square of 3.13. On their own k-mesh, these sums have 0.23 states per eV and atom at the Fermi level.", "The resistivity times λ is 27.4 × 10⁻¹⁶ Ω m² in the ab plane and 50.2 along c, with a harmonic mean of 32.3."]}, "run_times": {"this_property": ["r²SCAN single point with band energies (10 atoms, 216 k-points, bands at 50 k-points): 26 s on 4 vCPUs (AMD EPYC).", "r²SCAN single point with band energies, 13 runs (10 atoms, 216 k-points): from 13 s (bands at 105 k-points) to 81 s (bands at 1,452 k-points) on 16 vCPUs (AMD EPYC), summing to 9.1 min.", "BoltzTraP2, band interpolation and Boltzmann transport, 5 runs (10 atoms, 5 bands): from 5 s (50 irreducible k-points) to 28 s (1,617 irreducible k-points) on 4 vCPUs (AMD EPYC), summing to 54 s.", "BoltzTraP2, band interpolation and Boltzmann transport (10 atoms, 5 bands, 4,356 irreducible k-points): 2.5 min on 32 vCPUs (AMD EPYC).", "Together these used 3.9 vCPU-hours."]}}